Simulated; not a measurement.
{"formula": "TiS3", "space_group": "P2_1/m", "property": "an insulator's quasiparticle gap, as photoemission measures it", "method": {"name": "a repeat of G₀W₀, starting from the crystal as relaxed in r²SCAN+rVV10", "program": "VASP 6.6.1", "settings": {"start": "r²SCAN"}, "as_run": ["G₀W₀ was repeated only on a coarser k-mesh and with the smaller bases, with no estimate of the repeat's own error. The corrections for finer meshes and for the largest basis are our DFT code's in both results, and are unchecked."], "by_quantity": ["band gap, least direct gap: G₀W₀ from r²SCAN"], "the_first_calculation_in_general": "One step of many-body perturbation theory corrects a starting functional's band edges for screened exchange and correlation. Excitons, phonons and spin–orbit coupling, which usually lower absorption edges, are left out. Started from r²SCAN it averaged 0.1 eV above 24 simple solids' measured gaps, and started from HSE06 0.3, scattering by 0.2. From r²SCAN, shallow filled d levels left gaps too narrow, by 1.4 eV in CuCl and 0.5 in ZnO, probably partly because our basis is incomplete. Our DFT code calculates the quasiparticle levels. Our own scripts extrapolate them in plane waves and k-points, interpolate the corrections onto the crystal's denser bands, and for heavy atoms may estimate spin–orbit coupling from its effect in r²SCAN."}, "caution": "Some of these results are doubtful; see the notes after them.", "structure": {"cell": {"a": 4.996, "b": 3.402, "c": 8.818, "beta": 97.44}, "sites": [["Ti", "2e", 0.2155, 0.25, 0.3476], ["S", "2e", 0.0293, 0.25, 0.822], ["S", "2e", 0.6227, 0.25, 0.8254], ["S", "2e", 0.7381, 0.25, 0.4498]], "relaxed_in": "r²SCAN+rVV10", "starting_structure": "a measured one from the Crystallography Open Database"}, "values": {"band_gap_by_G₀W₀_from_r²SCAN_in_eV": 1.21, "least_direct_gap_by_G₀W₀_from_r²SCAN_in_eV": 1.23, "excess_of_the_least_direct_gap_over_the_band_gap_by_G₀W₀_from_r²SCAN_in_eV": 0.02}, "notes_on_the_results": {"notes": ["VASP repeated G₀W₀ from r²SCAN on the ground state's structure, with its own PAW files, on 4 k-points. A band edge lies off that mesh, so the two codes are taken to differ there as they do on it. VASP also repeated the runs that extrapolate the basis, up to a cutoff of 165 eV in the screening, on a coarse mesh. The corrections for finer meshes and higher cutoffs are our DFT code's.", "Band gap by G₀W₀: 1.21 eV with VASP's runs in place of those of our DFT code, against 1.12 from our DFT code alone. The least direct gap is 1.23 eV, against 1.14.", "G₀W₀ was repeated only on a coarser k-mesh and with the smaller bases, with no estimate of the repeat's own error. The corrections for finer meshes and for the largest basis are our DFT code's in both results, and are unchecked."]}, "run_times": {"this_calculation": ["VASP, G₀W₀@r²SCAN quasiparticle energies with their ground state, 3 runs (8 atoms, 4 k-points): from 92 s (368 bands, 100 eV screening cutoff) to 3.2 min (752 bands, 165 eV screening cutoff) on 16 vCPUs (AMD EPYC), summing to 6.8 min."]}}